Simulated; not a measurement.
{"formula": "C6H14Cl2Na2O9S2", "space_group": "C2/c", "property": "refractive index and optical absorption", "method": {"name": "r²SCAN+rVV10 by independent particles, moved to HSE06's gap, without excitons, local fields, phonons or spin–orbit coupling", "program": "dft", "known_error": "In our tests on 54 crystals with direct gaps over 1.2 eV, it missed the refractive index measured below the gap by 3% on average, while Abbe numbers were about a quarter too high, and absorption near the edge was often only half the measured."}, "notes": ["Local fields would lower the index and the absorption most for light polarised perpendicular to its layers. In our tests on four layered semiconductors, that index less the one within the layers was 0.2 to 0.6 too high, so a large birefringence may be half the real one, and a small one many times too small or of the wrong sign.", "The onsets share the error of HSE06's gap. In our tests on 19 crystals other than halides to which it gave over 6 eV, HSE06 missed the measured gap, mostly an edge of absorption, by 0.65 eV on average, and was usually too narrow.", "Coordinates of k are in the reciprocal axes of the conventional cell.", "The remaining notes are on the crystal's structure and ground state.", "The gap in r²SCAN+rVV10 is typically 20 to 30% too narrow, by our tests."], "values": {"refractive_index_at_long_wavelengths": 1.57, "electronic_permittivity": 2.45, "refractive_index_at_589_nm": 1.58, "refractive_index_at_589_nm_by_polarisation": {"at 14° from a": 1.55, "along b": 1.56, "at 27° from c": 1.62}, "birefringence_at_long_wavelengths": 0.064, "birefringence_at_589_nm": 0.068, "abbe_number": 67, "onset_of_direct_absorption_at_1_per_μm_eV": 6.93, "onset_above_band_gap_eV": 0.27, "onset_of_direct_absorption_at_10_per_μm_eV": 7.91, "direct_absorption_at_589_nm_per_μm": 0, "efficiency_of_an_ideal_solar_cell_0.5_μm_thick_by_direct_absorption_percent": 0.0}, "structure": {"cell": {"a": 27.494, "b": 5.268, "c": 10.457, "beta": 102.4}, "sites": [["Na", "8f", 0.0448, 0.1097, 0.1296], ["H", "8f", 0.02, 0.2471, 0.8136], ["H", "8f", 0.0964, 0.3221, 0.742], ["H", "8f", 0.1274, 0.0344, 0.4667], ["H", "8f", 0.1609, 0.4436, 0.6772], ["H", "8f", 0.1601, 0.3209, 0.4536], ["H", "8f", 0.1822, 0.1243, 0.1729], ["H", "8f", 0.2226, 0.114, 0.6337], ["C", "8f", 0.1327, 0.2308, 0.5007], ["C", "8f", 0.1497, 0.2478, 0.6501], ["C", "8f", 0.194, 0.0727, 0.6883], ["O", "4e", 0, 0.8648, 0.25], ["O", "8f", 0.036, 0.2339, 0.4745], ["O", "8f", 0.0705, 0.3995, 0.2955], ["O", "8f", 0.0795, 0.3573, 0.9948], ["O", "8f", 0.1125, 0.17, 0.7161], ["S", "8f", 0.0752, 0.3874, 0.4385], ["Cl", "8f", 0.2231, 0.1032, 0.8592]], "relaxed_in": "r²SCAN+rVV10", "starting_structure": "a measured one from the Crystallography Open Database"}, "ground_state": {"method": "r²SCAN+rVV10", "program": "dft", "energy_above_hull_meV_per_atom": 166, "magnetic_order": "none"}, "notes_on_the_results": {"notes": ["Every transition is moved up by 1.25 eV, which makes the least direct gap 6.68 eV, as in HSE06. The band gap in HSE06 is 6.66 eV, and without phonons nothing is absorbed between the two.", "The transition across r²SCAN+rVV10's least direct gap, at the zone-boundary point k = (1, 0, 0), is weak: its Kane energy 2|p|²/m is 0.05 eV, as a mean over polarisations. That is summed over the 4 transitions within about 0.03 eV of the lowest. The first transition at that point whose mean Kane energy is 1 eV or more lies 1.81 eV higher.", "Some polarisation reaches 1 per μm at 6.90 eV, and at 7.29 eV all of them do, a spread of 0.39 eV. The first polarisation lies at 50° from c and the last along b, 90° apart.", "Up to 14 eV, the mean ε₂, smoothed by 0.1 eV, has peaks of 1.1 at 8.7 eV, 2.9 at 10.6 eV, 3.0 at 11.2 eV and 3.0 at 12.1 eV.", "The remaining notes are on the crystal's structure and ground state.", "Its volume ends 6% smaller than in the measured structure from which it began. The calculation leaves out thermal and zero-point expansion."]}, "run_times": {"this_property": ["HSE06 single point with band energies (70 atoms, 10 k-points, bands at 5 k-points): 31 s on 32 vCPUs (AMD EPYC).", "r²SCAN+rVV10 single point with independent-particle optics (70 atoms, 36 k-points, 311 bands, k·p interpolation between the k-points): 76 s on 16 vCPUs (AMD EPYC).", "r²SCAN+rVV10 single point with independent-particle optics (70 atoms, 36 k-points, 1 k-point for the optics, 116 empty bands): 44 s on 16 vCPUs (AMD EPYC).", "Together these used 49 vCPU-minutes."]}}